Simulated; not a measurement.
{"formula": "ScWN3", "space_group": "P2_1/m", "property": "Seebeck coefficient against doping and temperature", "of": {"carriers": "electrons"}, "method": {"name": "Boltzmann equation at a constant relaxation time, on r²SCAN's bands with spin–orbit coupling", "program": "The DFT code and BoltzTraP2 26.3.1", "known_error": "In our only tests with gaps over 1 eV in r²SCAN, on three oxides and TiCoSb, whose gaps reach 2.2 eV, it fell short of all 14 measured coefficients, typically by a third."}, "notes": ["BoltzTraP2 interpolated the bands from 359 k-points that symmetry leaves distinct, and misses further points near the edges by about 1 meV.", "Each mass is that of one parabolic band with as many electrons and the same conductivity or Seebeck coefficient.", "The values without an axis are for grains of all orientations side by side. In so low a symmetry the axes are the conductivity's principal ones, which are found anew at each doping and temperature.", "While one sign of carrier conducts, the coefficient depends on how the relaxation time changes with energy, and not on its length. The second set of values has scattering in proportion to the density of states, which in doped crystals missed measurements by more, nearly always falling short, and sometimes had the wrong sign.", "Doping only moves the Fermi level in the static crystal's bands, which is crude at 10²¹ per cm³. Phonon drag and polarons are left out, and whether the crystal can be so doped or so heated isn't calculated.", "The remaining notes are on the crystal's structure and ground state.", "The gap in r²SCAN is typically 20 to 30% too narrow, by our tests."], "values": {"net_doping_per_cm3": [1e+18, 1e+19, 1e+20, 1e+21], "seebeck_coefficient_microvolt_per_K": {"300 K": [-465, -271, -106, -53], "600 K": [-570, -374, -193, -94], "900 K": [-650, -453, -266, -130]}, "seebeck_coefficient_with_scattering_by_density_of_states_microvolt_per_K": {"300 K": [-409, -218, -64, 14], "600 K": [-499, -302, -119, 7], "900 K": [-557, -359, -169, -21]}, "seebeck_coefficient_by_axis_microvolt_per_K": {"best conducting": {"300 K": [-465, -271, -106, -50], "600 K": [-568, -372, -191, -91], "900 K": [-646, -449, -261, -124]}, "second": {"300 K": [-466, -272, -108, -63], "600 K": [-578, -381, -203, -109], "900 K": [-666, -469, -283, -146]}, "third": {"300 K": [-464, -269, -103, -40], "600 K": [-562, -365, -182, -70], "900 K": [-631, -434, -245, -102]}}, "conductivity_over_relaxation_time_1e18_per_ohm_m_s": {"300 K": [0.035, 0.35, 3.2, 23], "600 K": [0.031, 0.31, 2.9, 21], "900 K": [0.026, 0.26, 2.5, 18]}, "conductivity_over_relaxation_time_by_axis_1e18_per_ohm_m_s": {"best conducting": {"300 K": [0.05, 0.49, 4.6, 31], "600 K": [0.044, 0.44, 4.1, 28], "900 K": [0.036, 0.36, 3.4, 25]}, "second": {"300 K": [0.034, 0.33, 3.1, 26], "600 K": [0.031, 0.3, 2.9, 24], "900 K": [0.027, 0.27, 2.6, 22]}, "third": {"300 K": [0.021, 0.21, 1.9, 12], "600 K": [0.018, 0.18, 1.7, 10], "900 K": [0.014, 0.14, 1.3, 8.6]}}, "fermi_level_above_the_conduction_band_bottom_eV": {"300 K": [-0.08, -0.01, 0.09, 0.3], "600 K": [-0.21, -0.09, 0.05, 0.28], "900 K": [-0.38, -0.2, -0.01, 0.24]}, "conductivity_mass_in_electron_masses": {"300 K": [0.81, 0.81, 0.87, 1.2], "600 K": [0.91, 0.91, 0.97, 1.4], "900 K": [1.1, 1.1, 1.1, 1.5]}, "seebeck_mass_in_electron_masses": {"300 K": [0.8, 0.81, 0.83, 1.8], "600 K": [0.91, 0.91, 0.98, 1.7], "900 K": [1.1, 1.1, 1.2, 1.7]}, "highest_power_factor_over_relaxation_time_1e10_W_per_m_K2_s": {"300 K": 6.4, "600 K": 19, "900 K": 31}, "doping_at_that_power_factor_per_cm3": {"300 K": 1e+21, "600 K": 1e+21, "900 K": 1e+21}, "seebeck_coefficient_at_that_power_factor_microvolt_per_K": {"300 K": -53, "600 K": -94, "900 K": -130}, "with_a_coefficient_of_at_least_100_microvolt_per_K": {"highest_power_factor_over_relaxation_time_1e10_W_per_m_K2_s": {"300 K": 3.7, "600 K": 18}, "doping_at_that_power_factor_per_cm3": {"300 K": 6e+19, "600 K": 8e+20}, "seebeck_coefficient_at_that_power_factor_microvolt_per_K": {"300 K": -134, "600 K": -100}}, "gap_of_these_bands_eV": 1.85}, "structure": {"cell": {"a": 5.319, "b": 3.466, "c": 7.907, "beta": 107.91}, "sites": [["Sc", "2e", 0.0291, 0.25, 0.3276], ["W", "2e", 0.4823, 0.25, 0.8165], ["N", "2e", 0.2062, 0.25, 0.606], ["N", "2e", 0.6291, 0.25, 0.1129], ["N", "2e", 0.783, 0.25, 0.759]], "relaxed_in": "r²SCAN", "starting_structure": "a calculated one from the Open Quantum Materials Database"}, "ground_state": {"method": "r²SCAN", "program": "dft", "energy_above_hull_meV_per_atom": 4, "magnetic_order": "none"}, "notes_on_the_results": {"notes": ["The bands have a gap of 1.85 eV, against a gap of 1.84 eV without spin–orbit coupling.", "Within 0.3 eV of their bottom, the conduction bands have minima at Γ (one valley) and at a point near k = (0.5, 0.22, 0) (2 valleys, 0.24 eV higher). Here k is in the reciprocal axes of the conventional cell. Valleys with a barrier of under 15 meV between them count as one.", "The highest power factor is sought among the dopings of 10¹⁷ to 10²¹ per cm³ that give the coefficient the carriers' own sign, and leave the Fermi level within 0.5 eV of the gap. At 300, 600 and 900 K it is still rising at one of those limits. At 300 and 600 K its coefficient is under 100 μV/K in size, so the carriers' own conduction of heat would leave a poor thermoelectric."]}, "run_times": {"this_property": ["r²SCAN+SOC single point with band energies, 3 runs (10 atoms, 72 k-points): from 12 s (bands at 41 k-points) to 28 s (bands at 270 k-points) on 16 vCPUs (AMD EPYC), summing to 53 s.", "BoltzTraP2, band interpolation and Boltzmann transport (10 atoms, 9 bands, 359 irreducible k-points): 8 s on 4 vCPUs (AMD EPYC).", "BoltzTraP2, band interpolation and search for valleys (10 atoms, 9 bands, 359 irreducible k-points): 4 s on 4 vCPUs (AMD EPYC).", "Together these used 15 vCPU-minutes."]}}